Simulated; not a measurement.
{"formula": "MgZnO2", "space_group": "Pmc2_1", "property": "point defect", "of": {"defect": "Cl on O's site", "site": ["O", "2a", 0, 0.1638, 0.6163]}, "method": {"name": "r²SCAN supercell at one k-point, searched from several starting structures in PBEsol, corrected for its size, and set against HSE06's band edges, with the energies of the states that are stable or nearly so from a larger supercell of 160 atoms", "program": "VASP 6.6.1, with our DFT code for the band edges and the permittivity, and pydefect 0.10.1 for the correction", "known_error": "Twenty donors' levels were 0.15 eV from measured ones on average, but the seven deeper than 0.1 eV were 0.4 off and the worst 1.4; formation energies were 0.5 eV off for Schottky and Frenkel pairs, nearly all in halides, and a like calculation of neutral oxygen vacancies was 0.8 eV off; those tests had no larger supercell."}, "notes": ["A DX centre isn't ruled out, since the search has missed that deep state of charge −1 in other such donors. Only the nearest neighbours are listed, so longer bonds may be left out. An element's sites are numbered in the order in which the structure lists them. HSE06 often makes so wide a gap too narrow, by a few tenths of an eV or, in the widest, by over 2 eV, so levels may lie further from one edge or both than is given, and one just inside the true gap may be missed. The edges' error also passes into the formation energies of charged states, and of those with a shallow or localised carrier.", "The remaining notes are on the crystal's structure and ground state.", "The gap in r²SCAN is typically 20 to 30% too narrow, by our tests."], "caution": "Some of these results are doubtful; see the notes after them.", "structure": {"cell": {"a": 3.265, "b": 5.614, "c": 5.153}, "sites": [["Mg", "2a", 0, 0.1706, 0], ["Zn", "2b", 0.5, 0.3329, 0.5002], ["O", "2a", 0, 0.1638, 0.6163], ["O", "2b", 0.5, 0.3324, 0.1146]], "relaxed_in": "r²SCAN", "starting_structure": "an ordered model of a disordered alloy, made by putting other elements into a structure from the Materials Project or the Crystallography Open Database and relaxing it with the learned potential PET-OMat"}, "values": {"host_band_gap_eV": 3.86, "stable_charges": [1, 0], "transition_levels": [{"charges": "+1/0", "above_valence_band_eV": 3.77, "below_conduction_band_eV": 0.08, "kind": "shallow donor"}], "formation_energy_with_fermi_level_at_valence_band_top_eV": {"+1": -1.94, "0": 1.83}, "formation_energy_with_fermi_level_in_mid_gap_eV": -0.01, "growth_for_these_energies": {"favours_the_defect": "most", "chemical_potentials_from_elements_at_0_K_eV": {"Cl": -2.07, "O": -3.27}, "in_equilibrium_with": ["the phases into which the crystal would decompose, in its place", "elemental Zn", "solid MgO from the Materials Project", "solid ZnCl₂ from the Materials Project"]}}, "ground_state": {"method": "r²SCAN", "program": "our DFT code", "energy_above_hull_meV_per_atom": 51, "magnetic_order": "none"}, "notes_on_the_results": {"notes": ["Charges from +1 to −1 were calculated, in a supercell of 64 atoms whose images lie 10.0 Å apart. There, at one mean-value k-point, away from Γ, VASP relaxed 20 defect structures with PBEsol, and then, with r²SCAN, the best at each charge that the defect held. A relaxation stops, often at its first step in the second functional, once it is predicted to gain under 4 meV more in the first or 8 meV in the second, and that gain is counted. One that runs out of steps may have up to 50 meV left. The size correction (after Kumagai and Oba) uses a static permittivity of 6.5 to 7.7 by axis. Each of two sites of O had its own search through the charges. The numbers here are for the site O1, on which the defect costs least in r²SCAN, to within 0.05 eV, at a charge of +1.", "Aligned by the mean electrostatic potential, HSE06's valence-band top lies 0.91 eV below r²SCAN's, and its conduction-band bottom 0.29 eV above r²SCAN's, whose gap is 2.66 eV with the supercell's settings. Unless it is said below, a deep level stays put while those edges move, so its depth changes by that edge's shift.", "With r²SCAN, VASP also relaxed the states that are stable or nearly so in a larger supercell, of 160 atoms whose images lie 13.1 Å apart, and corrected them likewise. That changed their energies by −0.06 eV at +1. The results include those changes, while the structures and any other state's energy are the first cell's. Counting from the valence-band top, the first cell alone gave (+1/0) shallow, about 0.084 eV from the conduction-band bottom by a hydrogen-like model.", "The level (+1/0) is shallow: no deeper state of its electron was found by a search that began in PBEsol, and a hydrogen-like model with a calculated band mass of 0.3 free-electron masses binds it by roughly 0.084 eV.", "At a charge of +1, it has 2 Zn at 2.37 Å and 2 Mg at 2.40 to 2.49 Å, where O had 2 Mg at 1.97 Å and 2 Zn at 1.98 Å.", "These energies put the crystal 51 meV per atom above its competing phases of other formulas, so it is taken as level with them, which narrows the chemical potentials' range or fixes them.", "The levels on the other site are only for information, and are from r²SCAN's energies in the first supercell, counted from HSE06's valence-band top. On O2 it costs 0.28 eV more in mid-gap, and has (+1/0) shallow, about 0.084 eV from the conduction-band bottom by a hydrogen-like model.", "Cl₂ and O₂ are taken as no richer than at 1000 K and 1 bar, and all else is at 0 K. With the Fermi level less than 1.94 eV above the valence-band top its energy is below zero, so it would form until it had pushed the Fermi level back. No growth is in equilibrium with so unstable a crystal. Its own atoms' chemical potentials are on average 0.05 eV higher than those that are used, and one element's may be several times that, which would shift the formation energies, but not the levels.", "Another form of this crystal is 1 meV per atom lower, so this one may be unstable to a distortion that this supercell can't hold."]}, "run_times": {"this_property": ["Our DFT code, r²SCAN single point (8 atoms, 90 k-points): 12 s on 4 vCPUs (Intel Xeon).", "Our DFT code, HSE06 single point with band energies (8 atoms, 108 k-points, bands at 4 k-points): 38 s on 16 vCPUs (AMD EPYC).", "Our DFT code, r²SCAN single point with band energies (8 atoms, 250 k-points, bands at 4 k-points): 14 s on 4 vCPUs (Intel Xeon).", "Our DFT code, r²SCAN DFPT Γ-point phonons, permittivity and Born charges with their ground state (8 atoms, 160 k-points, further k-points of its own for the field's response): 16 s on 16 vCPUs (AMD EPYC).", "pydefect, finite-size charge corrections, 19 runs: 2 to 3 s each on 4 vCPUs (AMD EPYC), summing to 48 s.", "Its runs, timed or not, include those on the perfect crystal, and any on an element, but not those behind its hull of competing phases."]}}